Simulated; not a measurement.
{"formula": "Y6Co2Au", "space_group": "Immm", "property": "altermagnetism and spin splitting", "method": {"name": "r²SCAN", "program": "dft", "known_error": "Its classing of a given order agreed with a second analysis for all 137 antiferromagnets in our tests, so it is as sure as the calculated order and structure."}, "notes": ["The values leave out spin–orbit coupling.", "The remaining notes are on the crystal's structure and ground state.", "r²SCAN puts the magnetic metals Cr, Fe and Co too low in energy beside many of their compounds, so one that has been made can seem unstable, most of all where that element is among its competing phases.", "r²SCAN can give a metal moments that are too large, or that the real one lacks, and can choose the wrong order."], "structure": {"cell": {"a": 9.332, "b": 9.605, "c": 9.871}, "sites": [["Y", "8l", 0, 0.309, 0.2441], ["Y", "8m", 0.1858, 0, 0.1699], ["Y", "8n", 0.2777, 0.3216, 0], ["Co", "4g", 0, 0.1642, 0], ["Co", "4i", 0, 0, 0.3902], ["Au", "2b", 0, 0.5, 0.5], ["Au", "2d", 0.5, 0, 0.5]], "relaxed_in": "r²SCAN", "starting_structure": "a guess, made by putting other elements into a known structure and scaling its cell"}, "values": {"is_altermagnet": false, "largest_spin_moment_within_a_sphere_μB": 1.09}, "ground_state": {"method": "r²SCAN", "program": "dft", "energy_above_hull_meV_per_atom": 42, "magnetic_order": "antiferromagnetic"}, "notes_on_the_results": {"notes": ["In the calculated order, spins are parallel out to 4.16 Å, and opposed in all of the Co1–Co2 pairs at 5.77 Å and in none at 6.22 Å. An element's sites are numbered as they come in the structure. The real crystal's pattern can be another.", "It isn't an altermagnet, since a translation takes one spin's atoms to the other's, which makes the two spins' bands the same at every k-point. None of the orders that were searched is one."]}}